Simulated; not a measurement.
{"material": "amorphous Zn₀.₇Be₀.₃O₀.₆₁N₀.₂₆ on Ge", "family": "amorphous insulators on silicon, germanium and other cubic channels", "design": {"channel": "Ge", "host": "Zn", "guest": "Be", "share": 0.3, "nitrogen": 0.3}, "what": "one cell of amorphous Zn₀.₇Be₀.₃O₀.₆₁N₀.₂₆", "formula": "Be25Zn58N22O50", "method": "Quenched from the melt with the learned potential PET-MAD, which also gave the vibrations, and relaxed with its cell in r²SCAN (our DFT code). The gap with vibrations is from one snapshot, so its difference from the gap at rest is noisy. A gap is at Γ. It passes over one filled level for every 20 anions, and up to as many empty ones that are spread over fewer than ten atoms. The optical permittivity is from r²SCAN in VASP.", "check_against_measurements": {"summary": "This method failed its check, against internal photoemission from one group on 12 channels and photoemission from seven groups on silicon. Between channels, a change in the insulator's conduction edge over the channel's valence edge was 0.68 eV off (root mean square), where 0.5 was allowed and predicting no change gives 0.70. A change of insulator was 0.69 eV off for electrons, against 0.64, and 0.87 for holes, against 0.92. Without silica, both were about twice as far off as predicting no change. Against internal photoemission, the conduction edges of insulators other than silica lay 0.5 eV too low on silicon, on average, and 0.5 eV too high on germanium. Barriers for holes were 0.7 eV too high on average, and Al₂O₃'s and HfO₂'s on silicon 0.9 to 2.3 eV too high. Nine of the alloy channels weren't compared, SiGe among them. The channel's gap, which the barrier for electrons subtracts, is unchecked, as are the density, the permittivity and the bonds.", "properties": {}}, "caveats": ["By our own rule, a cell is partly crystallised if its cations' strongest Bragg peak is over half a perfect crystal's. Glassy ones have 0.15 to 0.4 of it, and some lie between.", "The hybrid's gaps of these glasses can miss those of real films by about 2 eV either way. Silica's is 9.9 eV against a measured 8.9 (Afanas'ev and Stesmans, 2000)."], "quench_ps": 15.6, "partly_crystallised": false, "density_g_cm3": 4.446, "optical_permittivity_zz": 4.128, "gap_ev": {"r2scan": 1.514, "hse06": 2.472, "dielectric_dependent_pbe0": 3.13, "dielectric_dependent_pbe0_with_vibrations": 2.815}, "cations": {"Be": {"anions_around": 3.52, "median_bond_angstrom": 1.626}, "Zn": {"anions_around": 3.379, "median_bond_angstrom": 1.968}}, "largest_force_left_ev_angstrom": 0.05, "structure_from_learned_potential": {"lattice_angstrom": [[12.431, 0.0, 0.0], [0.0, 12.431, 0.0], [0.0, 0.0, 12.431]], "sites_fractional": [["O", 0.6588, 0.6352, 0.825], ["N", 0.4246, 0.7121, 0.6615], ["N", 0.2895, 0.6889, 0.0351], ["O", 0.8441, 0.2108, 0.8249], ["O", 0.7894, 0.9167, 0.5942], ["O", 0.0066, 0.983, 0.9063], ["Zn", 0.7472, 0.4731, 0.8233], ["Zn", 0.3165, 0.4951, 0.3706], ["Be", 0.3808, 0.3006, 0.996], ["N", 0.5138, 0.9853, 0.3015], ["N", 0.2751, 0.6138, 0.4527], ["O", 0.4156, 0.586, 0.8484], ["Zn", 0.804, 0.1112, 0.116], ["Be", 0.7565, 0.2806, 0.2355], ["O", 0.3886, 0.5297, 0.2345], ["N", 0.74, 0.1913, 0.3287], ["Zn", 0.7621, 0.2553, 0.4786], ["O", 0.09, 0.8994, 0.1036], ["O", 0.1571, 0.6559, 0.6928], ["Zn", 0.6743, 0.5919, 0.9811], ["Zn", 0.8466, 0.08, 0.3439], ["Be", 0.8838, 0.1575, 0.7092], ["Be", 0.8205, 0.6664, 0.4459], ["Zn", 0.1555, 0.589, 0.5454], ["Zn", 0.9334, 0.1205, 0.9259], ["O", 0.1543, 0.1446, 0.5161], ["O", 0.6321, 0.8804, 0.1355], ["O", 0.9176, 0.0309, 0.7185], ["Be", 0.6321, 0.9114, 0.7909], ["Zn", 0.4869, 0.1949, 0.1411], ["Zn", 0.9796, 0.357, 0.6058], ["Zn", 0.3892, 0.0536, 0.9729], ["Zn", 0.6195, 0.7265, 0.3919], ["N", 0.782, 0.1613, 0.6082], ["Be", 0.9779, 0.8455, 0.4169], ["Zn", 0.927, 0.5765, 0.6677], ["Be", 0.2749, 0.131, 0.5258], ["O", 0.7255, 0.4186, 0.6924], ["O", 0.9822, 0.4356, 0.7454], ["Zn", 0.3962, 0.6912, 0.5064], ["O", 0.0881, 0.7873, 0.8991], ["Zn", 0.2087, 0.9032, 0.862], ["O", 0.6962, 0.8882, 0.3992], ["O", 0.2658, 0.8538, 0.5852], ["Zn", 0.7818, 0.5103, 0.2869], ["Zn", 0.5596, 0.4692, 0.1428], ["Be", 0.7922, 0.867, 0.482], ["Be", 0.3444, 0.8122, 0.6763], ["O", 0.4754, 0.344, 0.0863], ["O", 0.3424, 0.1901, 0.0465], ["Zn", 0.6248, 0.9772, 0.0052], ["Zn", 0.3196, 0.8359, 0.0579], ["N", 0.6259, 0.3667, 0.4844], ["Zn", 0.1568, 0.6587, 0.9691], ["Zn", 0.5257, 0.8413, 0.5956], ["O", 0.1509, 0.1134, 0.0928], ["Zn", 0.6007, 0.1196, 0.3452], ["O", 0.0828, 0.8188, 0.49], ["N", 0.764, 0.0547, 0.9808], ["Zn", 0.7199, 0.469, 0.5457], ["Zn", 0.9303, 0.5535, 0.9257], ["Zn", 0.8918, 0.0466, 0.5563], ["Zn", 0.9712, 0.3688, 0.331], ["Zn", 0.2838, 0.6213, 0.1689], ["Zn", 0.0917, 0.8042, 0.6424], ["O", 0.2797, 0.3921, 0.0194], ["Zn", 0.2733, 0.3107, 0.7643], ["O", 0.7573, 0.879, 0.7994], ["N", 0.5606, 0.9559, 0.6885], ["Zn", 0.4254, 0.633, 0.9955], ["N", 0.7918, 0.4933, 0.9662], ["N", 0.9493, 0.9972, 0.4235], ["Zn", 0.5557, 0.7475, 0.1297], ["Zn", 0.0224, 0.2242, 0.1314], ["Be", 0.1643, 0.992, 0.0644], ["Zn", 0.8305, 0.9203, 0.9384], ["Be", 0.9929, 0.7544, 0.8174], ["Be", 0.3271, 0.1146, 0.7515], ["Zn", 0.3532, 0.4547, 0.8875], ["Zn", 0.3455, 0.3982, 0.1649], ["Zn", 0.4746, 0.081, 0.6025], ["Zn", 0.7822, 0.7229, 0.8014], ["O", 0.1387, 0.962, 0.7228], ["N", 0.2533, 0.8323, 0.3537], ["O", 0.9104, 0.8244, 0.022], ["O", 0.3046, 0.3484, 0.3224], ["Be", 0.5136, 0.9485, 0.1739], ["N", 0.5019, 0.797, 0.4463], ["Zn", 0.1464, 0.8365, 0.2411], ["O", 0.4517, 0.2306, 0.6706], ["Be", 0.852, 0.9122, 0.7061], ["O", 0.3164, 0.0652, 0.6295], ["O", 0.256, 0.4596, 0.7522], ["O", 0.9961, 0.8003, 0.2899], ["O", 0.8358, 0.2604, 0.1391], ["Be", 0.4849, 0.224, 0.8006], ["Be", 0.3755, 0.2404, 0.3413], ["N", 0.0801, 0.531, 0.9456], ["Be", 0.0262, 0.8678, 0.9846], ["Be", 0.2305, 0.6983, 0.3599], ["N", 0.6914, 0.4036, 0.2171], ["N", 0.5574, 0.6098, 0.0729], ["Zn", 0.5293, 0.3091, 0.577], ["Zn", 0.9698, 0.3133, 0.8356], ["O", 0.4951, 0.2391, 0.2942], ["O", 0.5514, 0.913, 0.8853], ["N", 0.0324, 0.2568, 0.9738], ["O", 0.1644, 0.6542, 0.2627], ["Zn", 0.5263, 0.6609, 0.763], ["Zn", 0.1102, 0.5223, 0.7886], ["N", 0.2191, 0.1735, 0.7899], ["O", 0.295, 0.154, 0.252], ["Zn", 0.1199, 0.1397, 0.6728], ["O", 0.8879, 0.3673, 0.4791], ["O", 0.0253, 0.5136, 0.5473], ["Be", 0.0151, 0.9631, 0.7737], ["Be", 0.573, 0.9384, 0.4136], ["Be", 0.2025, 0.8456, 0.4736], ["O", 0.4299, 0.0907, 0.8222], ["N", 0.9152, 0.6524, 0.802], ["O", 0.7305, 0.6404, 0.3597], ["Zn", 0.5984, 0.3513, 0.3365], ["N", 0.2671, 0.9611, 0.9924], ["Zn", 0.1214, 0.3928, 0.9913], ["O", 0.9918, 0.2241, 0.6822], ["Zn", 0.7029, 0.1557, 0.8907], ["Zn", 0.3101, 0.6125, 0.7235], ["Be", 0.2571, 0.9557, 0.6668], ["N", 0.9309, 0.5188, 0.332], ["Zn", 0.6802, 0.0386, 0.6127], ["O", 0.4342, 0.8416, 0.1655], ["O", 0.5074, 0.0494, 0.0869], ["Zn", 0.163, 0.171, 0.9328], ["Be", 0.923, 0.4989, 0.4681], ["Zn", 0.3824, 0.0538, 0.336], ["Zn", 0.7164, 0.2662, 0.7045], ["O", 0.5764, 0.0459, 0.4886], ["O", 0.6097, 0.2353, 0.8144], ["O", 0.8429, 0.9935, 0.2069], ["Zn", 0.4043, 0.8461, 0.3249], ["Zn", 0.7804, 0.3901, 0.0732], ["Zn", 0.1813, 0.2594, 0.308], ["N", 0.0354, 0.2362, 0.289], ["O", 0.872, 0.7771, 0.4567], ["Be", 0.4677, 0.9648, 0.7942], ["O", 0.3622, 0.1662, 0.4464], ["Be", 0.2636, 0.1489, 0.1318], ["Zn", 0.0106, 0.6415, 0.2919], ["O", 0.409, 0.3069, 0.8707], ["O", 0.9663, 0.846, 0.7352], ["Zn", 0.0495, 0.1141, 0.4053], ["Zn", 0.9369, 0.8747, 0.1668], ["O", 0.8303, 0.5753, 0.5339], ["O", 0.3443, 0.9023, 0.7617], ["Zn", 0.7223, 0.9095, 0.2515]]}, "structure_after_r2scan": {"lattice_angstrom": [[12.41, -0.011, -0.149], [-0.011, 12.333, 0.127], [-0.149, 0.127, 12.511]], "sites_fractional": [["O", 0.6588, 0.6326, 0.8239], ["N", 0.4236, 0.7135, 0.6608], ["N", 0.2902, 0.6907, 0.0347], ["O", 0.8462, 0.2088, 0.8241], ["O", 0.7872, 0.9148, 0.5948], ["O", 0.0068, 0.9796, 0.9054], ["Zn", 0.7433, 0.4744, 0.8214], ["Zn", 0.3167, 0.4968, 0.3719], ["Be", 0.3814, 0.3006, 0.9987], ["N", 0.5121, 0.9849, 0.3014], ["N", 0.2743, 0.6128, 0.4552], ["O", 0.4149, 0.5908, 0.8502], ["Zn", 0.8042, 0.1076, 0.1123], ["Be", 0.7553, 0.2779, 0.2361], ["O", 0.3889, 0.5346, 0.2386], ["N", 0.7388, 0.1893, 0.3305], ["Zn", 0.7614, 0.2542, 0.4777], ["O", 0.0908, 0.8943, 0.1016], ["O", 0.1549, 0.6587, 0.6925], ["Zn", 0.6753, 0.5925, 0.9812], ["Zn", 0.8471, 0.0789, 0.3443], ["Be", 0.8823, 0.1565, 0.7095], ["Be", 0.8208, 0.6688, 0.4405], ["Zn", 0.1549, 0.5909, 0.5467], ["Zn", 0.9363, 0.1178, 0.9266], ["O", 0.1549, 0.1547, 0.5162], ["O", 0.6318, 0.8801, 0.1402], ["O", 0.9153, 0.0296, 0.7191], ["Be", 0.6313, 0.9102, 0.7931], ["Zn", 0.4867, 0.1915, 0.1453], ["Zn", 0.9788, 0.3571, 0.6052], ["Zn", 0.3879, 0.057, 0.9725], ["Zn", 0.6188, 0.7249, 0.3946], ["N", 0.7795, 0.1609, 0.6092], ["Be", 0.9785, 0.8471, 0.4174], ["Zn", 0.9261, 0.5748, 0.6641], ["Be", 0.2751, 0.1359, 0.5274], ["O", 0.7266, 0.4215, 0.69], ["O", 0.9845, 0.4338, 0.7433], ["Zn", 0.3973, 0.6907, 0.5064], ["O", 0.0866, 0.7844, 0.8991], ["Zn", 0.2075, 0.9006, 0.8611], ["O", 0.6957, 0.8904, 0.4007], ["O", 0.267, 0.8596, 0.5845], ["Zn", 0.781, 0.5133, 0.2837], ["Zn", 0.5682, 0.4657, 0.1369], ["Be", 0.7911, 0.8673, 0.4836], ["Be", 0.3455, 0.8153, 0.6754], ["O", 0.4784, 0.3423, 0.0869], ["O", 0.3396, 0.1897, 0.0494], ["Zn", 0.624, 0.9752, 0.007], ["Zn", 0.32, 0.8391, 0.0561], ["N", 0.6214, 0.3691, 0.4827], ["Zn", 0.158, 0.6543, 0.9694], ["Zn", 0.5281, 0.842, 0.5974], ["O", 0.1504, 0.1087, 0.0986], ["Zn", 0.5991, 0.1195, 0.3482], ["O", 0.0844, 0.8153, 0.4899], ["N", 0.7637, 0.0507, 0.979], ["Zn", 0.719, 0.4697, 0.5426], ["Zn", 0.9301, 0.5479, 0.9222], ["Zn", 0.8919, 0.047, 0.5569], ["Zn", 0.9722, 0.3708, 0.3287], ["Zn", 0.2829, 0.6264, 0.1708], ["Zn", 0.0879, 0.8072, 0.6419], ["O", 0.2856, 0.3946, 0.019], ["Zn", 0.2719, 0.3113, 0.7646], ["O", 0.756, 0.8774, 0.7984], ["N", 0.5582, 0.9579, 0.6911], ["Zn", 0.4252, 0.6349, 0.9971], ["N", 0.7904, 0.4913, 0.9644], ["N", 0.9515, 0.9976, 0.4273], ["Zn", 0.5555, 0.7452, 0.1327], ["Zn", 0.0278, 0.2224, 0.1308], ["Be", 0.1629, 0.9898, 0.0637], ["Zn", 0.8292, 0.9172, 0.9363], ["Be", 0.9934, 0.7509, 0.8157], ["Be", 0.3273, 0.1147, 0.7526], ["Zn", 0.3592, 0.4546, 0.8849], ["Zn", 0.3532, 0.4043, 0.1651], ["Zn", 0.4734, 0.0826, 0.6031], ["Zn", 0.7821, 0.7205, 0.7961], ["O", 0.1365, 0.961, 0.7206], ["N", 0.2534, 0.8333, 0.3561], ["O", 0.9104, 0.8194, 0.0209], ["O", 0.3062, 0.3511, 0.322], ["Be", 0.5144, 0.9471, 0.1755], ["N", 0.5044, 0.7969, 0.4499], ["Zn", 0.1459, 0.8385, 0.2418], ["O", 0.4491, 0.2346, 0.671], ["Be", 0.8502, 0.9114, 0.7062], ["O", 0.3148, 0.068, 0.632], ["O", 0.2564, 0.4614, 0.7513], ["O", 0.9961, 0.8033, 0.2914], ["O", 0.8311, 0.2561, 0.1401], ["Be", 0.485, 0.226, 0.8012], ["Be", 0.3751, 0.241, 0.3405], ["N", 0.0808, 0.5264, 0.9439], ["Be", 0.0261, 0.8633, 0.983], ["Be", 0.2299, 0.6989, 0.3618], ["N", 0.6938, 0.4016, 0.2173], ["N", 0.5601, 0.6094, 0.0721], ["Zn", 0.5253, 0.3122, 0.5754], ["Zn", 0.9708, 0.3122, 0.8354], ["O", 0.4939, 0.24, 0.2949], ["O", 0.5523, 0.909, 0.8866], ["N", 0.0349, 0.2526, 0.9737], ["O", 0.1644, 0.657, 0.2628], ["Zn", 0.5256, 0.6623, 0.7634], ["Zn", 0.1105, 0.5233, 0.788], ["N", 0.2195, 0.172, 0.7914], ["O", 0.2944, 0.1569, 0.2547], ["Zn", 0.1195, 0.1406, 0.6725], ["O", 0.8862, 0.3671, 0.4772], ["O", 0.0248, 0.5133, 0.5461], ["Be", 0.0137, 0.9617, 0.7738], ["Be", 0.5727, 0.9368, 0.4143], ["Be", 0.2034, 0.8467, 0.4746], ["O", 0.4315, 0.0907, 0.8235], ["N", 0.9147, 0.6483, 0.7977], ["O", 0.7311, 0.6468, 0.3512], ["Zn", 0.5974, 0.3543, 0.3346], ["N", 0.2635, 0.9655, 0.9888], ["Zn", 0.1276, 0.3882, 0.9914], ["O", 0.9899, 0.222, 0.6805], ["Zn", 0.705, 0.1563, 0.8886], ["Zn", 0.3082, 0.6162, 0.7247], ["Be", 0.2557, 0.957, 0.6677], ["N", 0.9306, 0.521, 0.3312], ["Zn", 0.6783, 0.0374, 0.6137], ["O", 0.4343, 0.8394, 0.167], ["O", 0.5088, 0.049, 0.0868], ["Zn", 0.1664, 0.1659, 0.9341], ["Be", 0.9217, 0.4982, 0.4661], ["Zn", 0.3825, 0.0534, 0.3408], ["Zn", 0.7147, 0.2677, 0.7008], ["O", 0.5724, 0.0434, 0.4898], ["O", 0.6107, 0.2394, 0.8133], ["O", 0.8451, 0.992, 0.2076], ["Zn", 0.4037, 0.8485, 0.3248], ["Zn", 0.7836, 0.3865, 0.0713], ["Zn", 0.1816, 0.2636, 0.3096], ["N", 0.0354, 0.2381, 0.287], ["O", 0.872, 0.7796, 0.4564], ["Be", 0.4667, 0.9641, 0.7962], ["O", 0.3632, 0.1663, 0.4483], ["Be", 0.2629, 0.1482, 0.1356], ["Zn", 0.0111, 0.6441, 0.2929], ["O", 0.4103, 0.3055, 0.8738], ["O", 0.9647, 0.8445, 0.7343], ["Zn", 0.0496, 0.1172, 0.4069], ["Zn", 0.9365, 0.8731, 0.1633], ["O", 0.8296, 0.5754, 0.5281], ["O", 0.3437, 0.9017, 0.7633], ["Zn", 0.7256, 0.9073, 0.2552]]}, "run_times": ["r²SCAN and HSE06 on the channel's crystal in our DFT code (8 atoms): 44 s on 16 vCPUs (Intel Xeon).", "melt, quench and vibrations of the glass with PET-MAD, 6 runs (155 atoms): 3,499 to 4,395 s each on 4 vCPUs (AMD EPYC, Intel Xeon).", "r²SCAN relaxation of the glass in our DFT code, 6 runs (155 atoms): 260 to 1,601 s each on 16 vCPUs (AMD EPYC, Intel Xeon).", "levels of the glass in our DFT code, once with HSE06 and twice with dielectric-dependent PBE0, 6 runs (155 atoms): 581 to 1,586 s each on 16 vCPUs (AMD EPYC, Intel Xeon).", "melt and quench of the insulator on the channel with PET-MAD, 10 runs (289 atoms): 755 to 1,729 s each on 16 vCPUs (AMD EPYC, Intel Xeon).", "r²SCAN relaxation of the stack in our DFT code, 10 runs (289 atoms): 362 to 996 s each on 16 vCPUs (AMD EPYC, Intel Xeon)."]}